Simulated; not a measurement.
{"formula": "Fe3GeN", "space_group": "P-4m2", "property": "orbital make-up of the electronic states", "method": {"name": "r²SCAN, with Löwdin's projections of the states", "program": "our DFT code", "known_error": "In our tests on 61 crystals, our DFT code and VASP agreed within 0.05 eV on a centre and 1 point on a share nine times in ten, but another choice of orbitals often changes a share by 10 to 60% of itself, and typically moves a centre by 0.1 eV, or by 0.3 for an early metal's d and 0.7 for a metal's p."}, "notes": ["Our DFT code projects the states on free atoms' orbitals, made orthogonal by Löwdin's method, and our own script averages over energy, so counts and shares are approximate.", "A shell's centre is the mean energy of the middle 80% of its filled states, over all its element's atoms, and its marks are the means around their 10% and 90% points. Its count includes its share of the bonds, so a formally empty shell has one too.", "What a shell has below the lowest energy that is counted, as in the 2s bands of N, O and F, is left out, so its count can be short.", "Energies are from the Fermi level, and states are counted down to −12 eV, or −17 for Ge 4s. A shell may have gaps between its marks, so its centre is a mean and needn't be a level. Weight in a distant band can pull a mark far out, and the centre too.", "Densities of states are of both spins, and are converged to about 5%, except beside narrow peaks and in dips. Those at the Fermi level are averaged over about 0.1 eV, so beside a steep edge they take in its tail.", "The rest of the states lies in shells that aren't named, such as most elements' outer s, or in no orbital, as between the atoms. Most metals' empty p shells aren't projected on, so their neighbours' counts and shares take in part of that weight.", "The remaining notes are on the crystal's structure and ground state.", "r²SCAN can give a metal moments that are too large, or that the real one lacks, and can choose the wrong order."], "caution": "The crystal's structure or ground state is in some doubt; see the notes after the results.", "values": {"filled_shells": {"Fe 3d": {"electrons_per_atom": 6.7, "centre_eV": -3.06, "lower_mark_eV": -6.0, "upper_mark_eV": -0.9}, "Ge 4s": {"electrons_per_atom": 1.6, "centre_eV": -9.79, "lower_mark_eV": -11.0, "upper_mark_eV": -3.9}, "Ge 4p": {"electrons_per_atom": 3.2, "centre_eV": -4.28, "lower_mark_eV": -7.0, "upper_mark_eV": -1.6}, "N 2p": {"electrons_per_atom": 4.3, "centre_eV": -6.64, "lower_mark_eV": -8.2, "upper_mark_eV": -2.8}}, "states_at_the_fermi_level_per_eV_per_atom": 0.46, "mean_states_per_eV_per_atom_in_ranges_from_the_fermi_level": {"−1.5 to 0 eV": 0.64, "−0.3 to 0 eV": 0.51, "0 to 0.3 eV": 0.65, "0 to 1.5 eV": 0.91}, "shares_at_the_fermi_level_percent": {"Fe 3d": 80, "Ge 4p": 9, "N 2p": 4, "Ge 4s": 2, "the rest": 5}, "states_at_the_fermi_level_per_eV_per_atom_of_its_element": {"Fe 3d": 0.61, "Ge 4s": 0.05, "Ge 4p": 0.2, "N 2p": 0.091}}, "structure": {"cell": {"a": 3.812, "c": 3.954}, "sites": [["Fe", "1a", 0, 0, 0], ["Fe", "2g", 0, 0.5, 0.4106], ["Ge", "1b", 0.5, 0.5, 0], ["N", "1d", 0, 0, 0.5]], "relaxed_in": "r²SCAN", "starting_structure": "a calculated one from the Alexandria database"}, "ground_state": {"method": "r²SCAN", "program": "our DFT code", "energy_above_hull_meV_per_atom": 115, "magnetic_order": "antiferromagnetic", "kind_of_order_is_decided_in_this_method": false}, "notes_on_the_results": {"notes": ["Within 1.5 eV of the Fermi level the density of states, per eV and atom and averaged over about 0.1 eV, is highest (1.46) at +1.15 eV. Within 1.5 eV of the Fermi level it is lowest (0.39) at −0.40 eV.", "The remaining notes are on the crystal's structure and ground state.", "The crystal's relaxation began in space group Pm-3m with 5 atoms in the primitive cell, and didn't keep that symmetry.", "The magnetic order is undecided, since the lowest states are too close to rank with confidence.", "Against the structure on which the magnetic orders were first compared, the lowest one's relaxation strains the crystal by up to 3.2% and shifts atoms by up to 0.34 Å."]}, "run_times": {"this_property": ["Our DFT code, r²SCAN single point with density of states (10 atoms, 405 k-points, 2,601-point k-mesh for the density of states, spin-polarised): 48 s on 16 vCPUs (Intel Xeon)."]}}